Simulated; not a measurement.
{"property": "core-level binding energies and their shifts (XPS)", "surface": "Mo(110), with half a layer of O in threefold hollows (2×1)", "species": "Hf(NMe2)4 (tetrakis(dimethylamido)hafnium), after a reaction on the surface. It is split into C6H18HfN3 (bonded to the surface's Mo and O) and C2H6N (bonded to the surface's Mo). Within the adsorbate 1 Hf–N bond opened.", "structure_from": "r²SCAN+rVV10 in our DFT code relaxed it, after a search with a learned potential. That search was for the whole adsorbate and met this product on the way, so other products may lie lower, and the barrier to it wasn't calculated. In that functional it lies at -3.79 eV from the clean slab and the free adsorbate.", "series": ["Core levels of the products of the adsorption of compounds of Hf on Mo(110), with half a layer of O in threefold hollows (2×1), changing the ligands", "Core levels of the products of the adsorption of the compounds M(NMe2)4 on Mo(110), with half a layer of O in threefold hollows (2×1), changing the central atom M", "Core levels of the products of the adsorption of Hf(NMe2)4 on metals with adsorbed O, changing the metal, with its usual cover of O", "Core levels of the products of the adsorption of Hf(NMe2)4 on the metals, nitrides and oxides that meet in selective deposition, changing the surface"], "slab": "The slab was cut from the bulk crystal, with 4 atomic layers. The lowest 2 are held at the bulk's places. Here its cell has 64 Mo, 8 O, Hf, 8 C, 4 N and 24 H in all, on 1.12 nm², which makes 0.89 of the added species per nm². The pattern of O is borrowed from W(110).", "definition": "A binding energy is the energy that takes one electron out of that atom's core shell, with the other electrons relaxed and the nuclei held, as in the main line of an X-ray photoelectron spectrum (XPS). It counts from the Fermi level. For a shift from a gas, the clean face's work function is added. A shift is this line less the other, so that a positive one is a higher binding energy. Its initial-state part is the change in the depth of the shell's Kohn–Sham level without a hole, and its final-state part is the rest, which is negative where the hole is better screened. Satellites, multiplets and vibrations are left out.", "method": "Plane-wave PAW DFT in VASP 6.6.1, in r²SCAN, RPBE and PBEsol, all on that one structure, with a cutoff of 450 eV, real-space projectors, Gaussian smearing of 0.15 eV, a Γ-centred 3×3 mesh, and the Coulomb kernel cut off across the vacuum. The PAW files are Mo_sv, O, Hf_sv_GW, C, N_GW and H. Each energy is the difference of two self-consistent total energies, with and without the hole (ΔSCF). The hole is spherical and has no spin, and the rest of the core is frozen. The runs have no spin. The electron goes to the Fermi level. Our own classical correction, for a charge and its mirror image with the calculated dipole, takes out the repulsion of the hole's periodic images. Charges are Bader's, from critic2, and count the hole's own. They're only a rough guide to a shift, since a hole makes its atom's basin swell, and the border between two atoms of one element moves easily. So a species' gain of Bader electrons overstates what the hole draws from the slab, most of all where its atom is bonded to the surface. A bond here is a distance within about 0.4 Å of the sum of two covalent radii.", "scale": "The calculation gives only differences, so each functional is made to match one measured line of each element, which no shift depends on: Hf 4f7/2 at 14.2 eV from the Fermi level in hafnium (as given by the X-Ray Data Booklet); N 1s at 405.52 eV in NH3 gas (as given by Jana and Herbert, 2023); C 1s at 290.84 eV in CH4 gas (as given by Wang and Chong, 2025); Mo 3d5/2 at 227.9 eV from the Fermi level in molybdenum (as given by the X-Ray Data Booklet); O 1s at 539.9 eV in H2O gas (as given by Ozaki et al., 2016).", "known_errors": "Our lab check was on faces of metals, clean and with atoms or small molecules. r²SCAN missed 19 measured shifts of the substrate's own top atoms by 0.07 eV on average, or 20% of their mean size (RPBE by 0.06 eV and PBEsol by 0.06 eV), and by 0.1 at most, and had the right sign in 15 of the 15 of 0.2 eV or more. It missed 34 binding energies by 0.20 eV on average, or 0.05% (RPBE by 0.26 eV and PBEsol by 0.27 eV), and by 0.7 at most. In a change of those from one species or surface to another it missed by 0.29 eV, or 23% of the changes' mean size. That met our own marks. It had no case like this one, with such a species on this sort of substrate, so these values' errors may be larger. A transition metal's own line in a compound is less sure: r²SCAN missed 6 measured shifts of Ti, Cr, Fe and Co between gases by 0.45 eV on average, or 18% (HSE06 by 0.30 eV). The scale of Hf is set in a metallic crystal, and carries over to other materials less well. On such scales r²SCAN's binding energies of gases were off from measurements by -0.1 to +0.1 eV for Sn, -1.2 to -0.3 eV for Ti, -1.1 to -0.3 eV for Cr, +0.3 to +0.4 eV for Fe and +0.2 to +0.9 eV for Co (at most 0.3%), and no other element was tested. A distance between such a line and another element's has that error too, and shifts between like compounds should be surer. On the molecules by which we chose the PAW files, r²SCAN's shifts differed on average from those of all-electron PySCF, whose whole core relaxes, by 0.04 eV for Hf (2%; 3 molecules; 0.25 eV in the final-state part alone), 0.04 eV for N (1%; 8 molecules; 0.02 eV in the final-state part alone), 0.05 eV for C (1%; 10 molecules; 0.03 eV in the final-state part alone), 0.17 eV for Mo (3%; 4 molecules; 0.04 eV in the final-state part alone) and 0.03 eV for O (2%; 8 molecules; 0.05 eV in the final-state part alone). In tests on Al, Cu or Ru, a line moved by 0.02 eV on average and 0.07 at most with the holes twice as far apart, at the same coverage (6 holes, in PBEsol); by 0.01 eV on average and 0.02 at most with a finer k-mesh (6 holes, in PBEsol); by 0.04 eV on average and 0.14 at most with a cutoff of 600 eV and exact projectors (6 holes, in r²SCAN). At the top of a tall species the holes' distance moved one by 0.11 eV. No thicker slab of a metal was tested. No shift of a surface species from a free molecule was checked against measurements, and such a one also has the error of the face's vacuum level. The lines are for this coverage, and include the field of the species in the other cells. In three PBEsol tests outside metals, a quarter of the coverage moved a line by 0.14 to 0.37 eV, or 14 to 27% of the species' change to the vacuum level. A line also depends on its structure: bonds 0.02 Å shorter moved one molecule's Hf 4f by 0.22 eV.", "substrate": {"about": "Its own lines are of a hole in a supercell of 64 atoms of the bulk crystal, at the slab's calculated lattice. The scales' crystals have lattices of their own, so even a pure metal's line can differ a little from the one that sets its scale.", "binding_energy_eV": {"Mo 3d5/2": {"r²SCAN": 227.9, "RPBE": 227.9, "PBEsol": 227.9}}, "clean_face's_work_function_eV": {"r²SCAN": 5.09, "RPBE": 4.9, "PBEsol": 5.16}, "work_function_with_the_species_in_r²SCAN_eV": 3.74}, "lines": [{"line": "Hf 4f7/2", "atom": "Hf1", "which_is": "Hf in C6H18HfN3, bonded to 3 N, and to 2 O of the surface", "atoms_like_it_with_itself": 1, "bond_lengths_ang": {"N": [2.04, 2.04, 2.17], "surface O": [2.06, 2.19]}, "height_over_the_clean_face's_outermost_heavy_atom_ang": 1.8, "binding_energy_eV": {"r²SCAN": 15.57, "RPBE": 15.43, "PBEsol": 15.26}, "shifts": [{"from": "free Hf(NMe2)4's Hf bonded to 4 N", "eV": {"r²SCAN": 0.47, "RPBE": 0.33, "PBEsol": 0.5}, "initial-state_part_in_r²SCAN_eV": 2.3, "final-state_part_in_r²SCAN_eV": -1.83}], "in_r²SCAN": {"bader_charge_without_and_with_the_hole_e": [2.39, 2.32], "species'_gain_of_bader_electrons_with_the_hole": 0.79, "correction_for_the_hole's_images_already_included_eV": -0.03}}, {"line": "N 1s", "atom": "N2", "which_is": "N in C2H6N, bonded to 2 C, and to 2 Mo of the surface", "atoms_like_it_with_itself": 1, "bond_lengths_ang": {"C": [1.46, 1.47], "surface Mo": [2.14, 2.21]}, "height_over_the_clean_face's_outermost_heavy_atom_ang": 0.7, "binding_energy_eV": {"r²SCAN": 398.22, "RPBE": 398.3, "PBEsol": 398.47}, "shifts": [{"from": "free Hf(NMe2)4's N bonded to 2 C and Hf", "eV": {"r²SCAN": 0.36, "RPBE": 0.3, "PBEsol": 0.5}, "initial-state_part_in_r²SCAN_eV": 2.78, "final-state_part_in_r²SCAN_eV": -2.42}], "in_r²SCAN": {"bader_charge_without_and_with_the_hole_e": [-1.19, -1.17], "species'_gain_of_bader_electrons_with_the_hole": 0.61, "correction_for_the_hole's_images_already_included_eV": -0.01}}, {"line": "C 1s", "atom": "C3", "which_is": "C in C2H6N, bonded to 3 H and N", "atoms_like_it_with_itself": 2, "bond_lengths_ang": {"H": [1.09, 1.1, 1.1], "N": [1.47]}, "height_over_the_clean_face's_outermost_heavy_atom_ang": 1.7, "binding_energy_eV": {"r²SCAN": 285.21, "RPBE": 285.22, "PBEsol": 285.17}, "shifts": [{"from": "free Hf(NMe2)4's C bonded to 3 H and N (the mean of 8 such atoms, at 290.92 eV in r²SCAN, which lie from 290.85 to 290.98)", "eV": {"r²SCAN": -0.61, "RPBE": -0.72, "PBEsol": -0.57}, "initial-state_part_in_r²SCAN_eV": 1.58, "final-state_part_in_r²SCAN_eV": -2.19}], "in_r²SCAN": {"bader_charge_without_and_with_the_hole_e": [0.32, -0.77], "species'_gain_of_bader_electrons_with_the_hole": 0.5, "range_of_the_like_atoms'_initial-state_shifts_from_this_one_eV": [0.0, 0.16], "correction_for_the_hole's_images_already_included_eV": -0.03}}, {"line": "N 1s", "atom": "N4", "which_is": "N in C6H18HfN3, bonded to 2 C and Hf, and to Mo of the surface", "atoms_like_it_with_itself": 1, "bond_lengths_ang": {"C": [1.47, 1.48], "Hf": [2.17], "surface Mo": [2.41]}, "height_over_the_clean_face's_outermost_heavy_atom_ang": 1.4, "binding_energy_eV": {"r²SCAN": 398.22, "RPBE": 398.28, "PBEsol": 398.41}, "shifts": [{"from": "free Hf(NMe2)4's N bonded to 2 C and Hf", "eV": {"r²SCAN": 0.36, "RPBE": 0.28, "PBEsol": 0.44}, "initial-state_part_in_r²SCAN_eV": 2.53, "final-state_part_in_r²SCAN_eV": -2.17}], "in_r²SCAN": {"bader_charge_without_and_with_the_hole_e": [-1.27, -1.2], "species'_gain_of_bader_electrons_with_the_hole": 0.51, "correction_for_the_hole's_images_already_included_eV": -0.03}}, {"line": "N 1s", "atom": "N5", "which_is": "N in C6H18HfN3, bonded to 2 C and Hf", "atoms_like_it_with_itself": 2, "bond_lengths_ang": {"C": [1.45, 1.45], "Hf": [2.04]}, "height_over_the_clean_face's_outermost_heavy_atom_ang": 3.1, "doubt": "With a hole in every cell the work function is under 2 eV, so the species probably draws too many electrons. In one such test, putting the holes twice as far apart cut those by 30%, and the line by 0.11 eV.", "binding_energy_eV": {"r²SCAN": 397.93, "RPBE": 397.97, "PBEsol": 398.09}, "shifts": [{"from": "free Hf(NMe2)4's N bonded to 2 C and Hf", "eV": {"r²SCAN": 0.07, "RPBE": -0.03, "PBEsol": 0.11}, "initial-state_part_in_r²SCAN_eV": 1.49, "final-state_part_in_r²SCAN_eV": -1.42}], "in_r²SCAN": {"bader_charge_without_and_with_the_hole_e": [-1.3, -1.19], "species'_gain_of_bader_electrons_with_the_hole": 0.5, "range_of_the_like_atoms'_initial-state_shifts_from_this_one_eV": [0.0, 0.1], "correction_for_the_hole's_images_already_included_eV": -0.15}}, {"line": "C 1s", "atom": "C6", "which_is": "C in C6H18HfN3, bonded to 3 H and N", "atoms_like_it_with_itself": 6, "bond_lengths_ang": {"H": [1.09, 1.09, 1.1], "N": [1.47]}, "height_over_the_clean_face's_outermost_heavy_atom_ang": 2.1, "binding_energy_eV": {"r²SCAN": 285.24, "RPBE": 285.27, "PBEsol": 285.2}, "shifts": [{"from": "free Hf(NMe2)4's C bonded to 3 H and N (the mean of 8 such atoms, at 290.92 eV in r²SCAN, which lie from 290.85 to 290.98)", "eV": {"r²SCAN": -0.58, "RPBE": -0.68, "PBEsol": -0.53}, "initial-state_part_in_r²SCAN_eV": 1.29, "final-state_part_in_r²SCAN_eV": -1.87}], "in_r²SCAN": {"bader_charge_without_and_with_the_hole_e": [0.3, -0.79], "species'_gain_of_bader_electrons_with_the_hole": 0.45, "range_of_the_like_atoms'_initial-state_shifts_from_this_one_eV": [-0.19, 0.19], "correction_for_the_hole's_images_already_included_eV": -0.06}}, {"line": "Mo 3d5/2", "atom": "Mo7", "which_is": "surface Mo bonded to O and 10 Mo, and to N of the species", "atoms_like_it_with_itself": 2, "bond_lengths_ang": {"O": [2.18], "Mo": "2.56 to 3.35", "species N": [2.41]}, "height_over_the_clean_face's_outermost_heavy_atom_ang": -0.9, "binding_energy_eV": {"r²SCAN": 228.01, "RPBE": 227.98, "PBEsol": 227.99}, "shifts": [{"from": "the substrate's own line", "eV": {"r²SCAN": 0.12, "RPBE": 0.08, "PBEsol": 0.09}, "initial-state_part_in_r²SCAN_eV": 0.29, "final-state_part_in_r²SCAN_eV": -0.17}], "in_r²SCAN": {"bader_charge_without_and_with_the_hole_e": [0.45, 0.01], "range_of_the_like_atoms'_initial-state_shifts_from_this_one_eV": [0.0, 0.09], "correction_for_the_hole's_images_already_included_eV": 0.0}}, {"line": "O 1s", "atom": "O8", "which_is": "surface O bonded to 3 Mo, and to Hf of the species", "atoms_like_it_with_itself": 2, "bond_lengths_ang": {"Mo": [2.06, 2.07, 2.18], "species Hf": [2.19]}, "height_over_the_clean_face's_outermost_heavy_atom_ang": 0.1, "binding_energy_eV": {"r²SCAN": 530.73, "RPBE": 530.76, "PBEsol": 531.0}, "in_r²SCAN": {"bader_charge_without_and_with_the_hole_e": [-1.21, -0.81], "range_of_the_like_atoms'_initial-state_shifts_from_this_one_eV": [0.0, 0.22], "correction_for_the_hole's_images_already_included_eV": 0.0}}, {"line": "Mo 3d5/2", "atom": "Mo9", "which_is": "surface Mo bonded to 2 O and 10 Mo, and to N of the species", "atoms_like_it_with_itself": 1, "bond_lengths_ang": {"O": [2.08, 2.08], "Mo": "2.57 to 3.25", "species N": [2.21]}, "height_over_the_clean_face's_outermost_heavy_atom_ang": -1.0, "binding_energy_eV": {"r²SCAN": 228.4, "RPBE": 228.36, "PBEsol": 228.35}, "shifts": [{"from": "the substrate's own line", "eV": {"r²SCAN": 0.5, "RPBE": 0.46, "PBEsol": 0.46}, "initial-state_part_in_r²SCAN_eV": 0.55, "final-state_part_in_r²SCAN_eV": -0.05}], "in_r²SCAN": {"bader_charge_without_and_with_the_hole_e": [0.81, 0.35], "correction_for_the_hole's_images_already_included_eV": 0.0}}], "agreement_of_the_functionals": {"shifts_whose_sign_they_agree_on": 6, "shifts_whose_sign_they_disagree_on": 0, "other_shifts_within_0.1_eV_of_zero_in_one_or_more": 2, "their_mean_span": "0.13 eV, or 34% of the shifts' mean size"}, "clean_face's_top_atoms'_binding_energies_in_r²SCAN_eV": ["O bonded to 3 Mo, 0.0 Å deep: 530.12", "Mo bonded to 2 O and 10 Mo, 1.1 Å deep: 228.29", "Mo bonded to O and 10 Mo, 1.2 Å deep: 228.05", "Mo bonded to 14 Mo, 3.4 Å deep: 228.01"], "structure": {"about": "In Å, with z along the outward normal. The atoms with lines are numbered, and the rest of the species and the slab's nearest atoms follow.", "cell_ang": [[10.891, 0.0, 0.0], [-3.63, 10.268, 0.0], [0.0, 0.0, 23.0]], "atoms": ["Hf1 0.00 0.00 0.00", "N2 3.62 -1.95 -1.04", "C3 3.84 -3.05 -0.09", "N4 -2.08 0.53 -0.33", "N5 -0.17 -1.56 1.31", "C6 -2.99 -0.40 0.37", "Mo7 -1.64 0.51 -2.70", "O8 0.01 1.45 -1.64", "Mo9 2.22 -2.07 -2.75", "C 3.58 -0.74 -0.23", "H 4.79 -2.89 0.44", "H 3.02 -3.10 0.63", "H 3.90 -4.02 -0.59", "H 2.87 -0.87 0.60", "H 3.24 0.14 -0.79", "H 4.57 -0.51 0.19", "C 1.16 2.76 0.91", "N 1.03 1.34 1.16", "C 1.88 0.96 2.28", "H 2.18 3.03 0.60", "H 0.47 3.10 0.13", "H 0.93 3.34 1.82", "H 1.80 -0.10 2.49", "H 1.60 1.52 3.19", "H 2.93 1.20 2.07", "C -2.40 1.88 0.16", "H -3.41 2.18 -0.14", "H -1.69 2.62 -0.22", "H -2.36 1.90 1.26", "H -2.84 -1.43 0.04", "H -2.81 -0.34 1.45", "H -4.03 -0.13 0.19", "C -0.07 -2.98 1.08", "C -0.62 -1.29 2.67", "H 0.36 -3.19 0.10", "H 0.58 -3.46 1.83", "H -1.05 -3.47 1.14", "H -0.72 -0.21 2.85", "H -1.60 -1.75 2.86", "H 0.08 -1.69 3.41", "Mo 1.28 0.49 -2.94", "O 0.83 -1.11 -1.53", "Mo 0.39 3.04 -2.91", "O 1.63 -3.80 -1.73", "Mo 4.79 -2.06 -2.83", "O -1.00 3.98 -1.78", "O -4.65 -1.15 -1.74", "Mo 3.87 0.65 -2.96", "Mo 3.07 -4.66 -2.92", "Mo -4.19 0.46 -2.91", "Mo -0.66 -1.90 -2.93", "O -5.54 1.43 -1.75", "Mo -2.48 3.18 -2.96", "Mo -2.36 -0.75 -5.12", "Mo 3.08 -0.78 -5.11", "Mo 1.24 -3.33 -5.09", "Mo -0.54 1.80 -5.07", "Mo 5.70 -4.53 -2.96", "Mo -3.26 -2.09 -2.88", "O 7.12 -3.73 -1.75", "Mo 0.25 -4.53 -2.96", "Mo -3.26 1.81 -5.11", "Mo 3.96 -3.31 -5.13", "Mo 0.36 -0.76 -5.07"]}, "run_times": ["the ground state of a slab in VASP, in PBEsol and then RPBE and then r²SCAN (109 atoms): 4,145 s on 16 vCPUs (Intel Xeon).", "a core hole of a slab in VASP, in PBEsol and then RPBE and then r²SCAN, 9 runs (109 atoms): 3,326 to 5,212 s each on 16 vCPUs (AMD EPYC, Intel Xeon)."]}